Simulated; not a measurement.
{"formula": "CsHgAsCl6", "space_group": "P312", "property": "relaxed structure and formation energy", "method": {"name": "r²SCAN+rVV10", "program": "dft"}, "notes": ["A learned potential took the relaxation's first steps, and DFT finished it. No distortion of lower symmetry was looked for, except any that an order of spins or orbitals brings, so the crystal may be unstable against one.", "The values with spin–orbit coupling rest on a further run, with no atom moved. All the others leave it out.", "The hull is built from a list of measured and predicted phases of these elements, in the same method. Most of those were relaxed by a learned potential and then loosely by DFT, which in a few left the potential's cell as it was.", "Our list of phases has no other structure of this formula, so none was compared.", "The gap of a halide in r²SCAN+rVV10 is typically 25 to 35% too narrow, by our tests."], "values": {"formation_energy_eV_per_atom": -1.15, "energy_above_hull_meV_per_atom": 99, "cohesive_energy_eV_per_atom": 2.53, "band_gap_eV": 3.1, "gap_is_direct": false, "least_direct_gap_eV": 3.29, "density_g_per_cm3": 3.45, "volume_Å3_per_atom": 33.24, "magnetic_order": "none", "formation_energy_with_spin_orbit_eV_per_atom": -1.145, "band_gap_with_spin_orbit_eV": 3.1, "least_direct_gap_with_spin_orbit_eV": 3.28, "dimensions_of_bonding": 3, "is_polar": false, "nearest_neighbours_Å": {"As–Cl": 2.51, "Hg–Cl": 2.67, "Cs–Cl": 3.42}, "neighbours": {"Cs": "6 Cl at 3.42 Å [CsCl₆ octahedron, angles 77 to 105°]", "Hg": "6 Cl at 2.67 Å [HgCl₆ octahedron, angles 80 to 96°]", "As": "6 Cl at 2.51 Å [AsCl₆ octahedron, angles 87 to 96°]", "Cl": "1 As at 2.51 Å, 1 Hg at 2.67 Å (As–Cl–Hg 97°) and 1 Cs at 3.42 Å"}, "lowest_mixture_of_other_formulas": [{"formula": "Cs3As2Cl9", "space_group": "P-3m1", "share_of_atoms": 0.415, "formation_energy_eV_per_atom": -1.607, "structure_is_from": "the Materials Project"}, {"formula": "CsHg5Cl11", "space_group": "C2/m", "share_of_atoms": 0.378, "formation_energy_eV_per_atom": -1.046, "structure_is_from": "the Materials Project"}, {"formula": "AsCl3", "space_group": "P2_12_12_1", "share_of_atoms": 0.207, "formation_energy_eV_per_atom": -0.905, "structure_is_from": "the Materials Project"}], "energy_above_that_mixture_meV_per_atom": 99}, "structure": {"cell": {"a": 6.702, "c": 7.689}, "sites": [["Cs", "1a", 0, 0, 0], ["Hg", "1d", "1/3", "2/3", 0.5], ["As", "1f", "2/3", "1/3", 0.5], ["Cl", "6l", 0.378, 0.0186, 0.3078]], "relaxed_in": "r²SCAN+rVV10", "before_relaxation": {"source": "a calculated one from the Alexandria database", "space_group": "P312", "cell": {"a": 6.89, "c": 7.745}, "sites": [["Cs", "1a", 0, 0, 0], ["Hg", "1d", "1/3", "2/3", 0.5], ["As", "1f", "2/3", "1/3", 0.5], ["Cl", "6l", 0.3866, 0.0204, 0.308]]}}, "notes_on_the_results": {"notes": ["Through its 6 Cl, Hg shares edges with 3 As. Through its 6 Cl, As shares edges with 3 Hg. That count leaves out Cs.", "The formation energy is relative to bcc Cs, solid Hg, grey As and Cl₂ molecules.", "No moments survive from a start with parallel spins.", "The band gap is indirect, from A to Γ. The least direct gap lies at a point near k = (0, 0, 0.25). Here k is in the reciprocal axes of the conventional cell."], "on_the_method": {"known_error": "On compounds with a large volume per atom in our tests, it missed measured formation enthalpies by 0.06 eV per atom and volumes by 1.7% on average. Its competing phases and elements may have used any of our builds. Put on one zero, their energies agreed within 0.13 meV per atom in nine of ten, but about one magnetic run in fifty ended in another state."}}, "run_times": {"relaxation_and_ground_state": ["The learned potential PET-MAD, first guess at the structure, which DFT may not use (9 atoms): 11 s on 4 vCPUs (AMD EPYC).", "r²SCAN+rVV10 single point, 3 runs (9 atoms): from 10 s (3×3×3 k-mesh) to 31 s (150 k-points) on 4 vCPUs (Intel Xeon), summing to 67 s.", "r²SCAN+rVV10 relaxation (9 atoms, 48 k-points, 5 steps): 26 s on 4 vCPUs (Intel Xeon).", "r²SCAN+rVV10 single point with band energies, 2 runs (9 atoms, 48 k-points): 15 s (bands at 13 k-points) and 22 s (bands at 33 k-points) on 4 vCPUs (Intel Xeon).", "r²SCAN+rVV10+SOC single point with band energies (9 atoms, 3×3×3 k-mesh, bands at 9 k-points): 5 s on 16 vCPUs (AMD EPYC).", "Together these used 11 vCPU-minutes."]}}